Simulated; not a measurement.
{"formula": "CoIr2Ga3", "space_group": "P4/mmm", "property": "relaxed structure and formation energy", "method": {"name": "r²SCAN", "program": "our DFT code", "known_error": "On magnetic metals in our tests, it missed measured formation enthalpies by 0.08 eV per atom and volumes by 2% on average. Its competing phases and elements may have used any of our builds. Put on one zero, their energies agreed within 0.13 meV per atom in nine of ten, but about one magnetic run in fifty ended in another state."}, "notes": ["A learned potential took the relaxation's first steps, and DFT finished it. No distortion of lower symmetry was looked for, except any that an order of spins or orbitals brings, so the crystal may be unstable against one.", "The values with spin–orbit coupling rest on a further run, with no atom moved and the spins started along c. All the others leave it out. In our tests on six compounds, our DFT code and VASP differed by 0.01 eV per atom on average in the coupling's effect on the formation energy.", "The hull is built from a list of measured and predicted phases of these elements, in the same method. Most of those were relaxed by a learned potential and then loosely by DFT, which in a few left the potential's cell as it was.", "In our tests the cohesive energies of 22 transition metals missed by 0.4 eV per atom on average, and a compound carries its elements' errors in proportion.", "The states at the Fermi level are averaged over about 0.1 eV.", "A label such as Ga1 counts that element's sites, in the structure's order.", "The formation energy is relative to ferromagnetic fcc Co (lower in r²SCAN than its usual form), fcc Ir and α-Ga.", "Our list of phases has no other structure of this formula, so none was compared.", "r²SCAN puts the magnetic metals Cr, Fe and Co too low in energy beside many of their compounds, so one that has been made can seem unstable, most of all where that element is among its competing phases. In our tests, the formation energies of CoSb, Co₂P, Zr₂Co, HfCo₂, FeGe, FeSi and Cr₃Si lay about 0.1 to 0.2 eV per atom above measured ones, but those of Pt's alloys with Cr or Fe (CrPt₃, FePt, FePt₃ and Fe₃Pt) lay about as far below.", "r²SCAN can give a metal moments that are too large, or that the real one lacks, and can choose the wrong order."], "caution": "Some of these results are doubtful; see the notes after them.", "structure": {"cell": {"a": 2.966, "c": 8.985}, "sites": [["Co", "1a", 0, 0, 0], ["Ir", "2g", 0, 0, 0.3279], ["Ga", "1d", 0.5, 0.5, 0.5], ["Ga", "2h", 0.5, 0.5, 0.1511]], "relaxed_in": "r²SCAN", "before_relaxation": {"source": "a calculated one from the Alexandria database", "space_group": "P4/mmm", "cell": {"a": 3.011, "c": 8.972}, "sites": [["Co", "1a", 0, 0, 0], ["Ir", "2g", 0, 0, 0.3267], ["Ga", "1d", 0.5, 0.5, 0.5], ["Ga", "2h", 0.5, 0.5, 0.1508]]}}, "values": {"formation_energy_eV_per_atom": -0.365, "energy_above_hull_meV_per_atom": 53, "cohesive_energy_eV_per_atom": 4.95, "band_gap_eV": 0.0, "states_at_fermi_level_per_eV_per_atom": 0.23, "unenhanced_sommerfeld_coefficient_mJ_per_K2_per_mol_of_atoms": 0.55, "density_g_per_cm3": 13.71, "volume_Å3_per_atom": 13.18, "magnetic_order": "antiferromagnetic", "kind_of_order_is_decided_in_this_method": false, "net_moment_μB_per_formula_unit": 0.0, "formation_energy_with_spin_orbit_eV_per_atom": -0.346, "band_gap_with_spin_orbit_eV": 0.0, "states_at_fermi_level_with_spin_orbit_per_eV_per_atom": 0.25, "dimensions_of_bonding": 3, "is_polar": false, "nearest_neighbours_Å": {"Co–Ga": 2.5, "Ir–Ga": 2.61}, "neighbours": {"Co": "8 Ga at 2.50 Å and 2 Ir at 2.95 Å", "Ir": "8 Ga (4 at 2.61 and 4 at 2.63 Å), 1 Co at 2.95 Å and 5 Ir (4 at 2.97 and 1 at 3.09 Å)", "Ga1": "8 Ir at 2.61 Å and 4 Ga at 2.97 Å", "Ga2": "4 Co at 2.50 Å, 4 Ir at 2.63 Å and 5 Ga (1 at 2.72 and 4 at 2.97 Å)"}, "shortest_distances_of_other_pairs_Å": {"Co–Co": 2.97}, "lowest_mixture_of_other_formulas": [{"formula": "Ir3Ga5", "space_group": "P-4n2", "share_of_atoms": 0.667, "formation_energy_eV_per_atom": -0.517, "structure_is_from": "the Materials Project"}, {"formula": "IrGa", "space_group": "C2/m", "share_of_atoms": 0.167, "formation_energy_eV_per_atom": -0.441, "structure_is_by_analogy": true}, {"formula": "Co", "share_of_atoms": 0.167}], "energy_above_that_mixture_meV_per_atom": 53}, "notes_on_the_results": {"notes": ["The IrGa in the mixture lies 11 meV per atom below a measured form, which is in space group Pm-3m (COD 1523837).", "The magnetic order is undecided, since the lowest states are too close to rank with confidence.", "Its electrons could fill whole bands, but these overlap the next by at least 1.77 eV."]}, "run_times": {"relaxation_and_ground_state": ["The learned potential PET-OMat, first guess at the structure, which DFT may not use (6 atoms): 11 s on 4 vCPUs (AMD EPYC).", "Our DFT code, r²SCAN single point, 11 runs: from 7 s (6 atoms, 588 k-points, light settings) to 23 s (12 atoms, 294 k-points, spin-polarised, light settings) on 4 vCPUs (AMD EPYC), summing to 2.6 min.", "Our DFT code, r²SCAN single point, 7 runs (spin-polarised): from 7 s (12 atoms, 576 k-points) to 30 s (24 atoms, 192 k-points, light settings) on 16 vCPUs (AMD EPYC), summing to 2.0 min.", "Our DFT code, r²SCAN relaxation, 3 runs (spin-polarised): from 11 s (6 atoms, 486 k-points, 7 steps) to 18 s (12 atoms, 576 k-points, 4 steps) on 16 vCPUs (AMD EPYC), summing to 46 s.", "Our DFT code, r²SCAN single point with band energies (12 atoms, 576 k-points, bands at 155 k-points, spin-polarised): 29 s on 16 vCPUs (AMD EPYC).", "Our DFT code, r²SCAN single point with density of states (12 atoms, 162 k-points, 1,296-point k-mesh for the density of states, spin-polarised): 13 s on 16 vCPUs (AMD EPYC).", "Our DFT code, r²SCAN+SOC single point with density of states (12 atoms, 162 k-points, 1,296-point k-mesh for the density of states): 47 s on 16 vCPUs (AMD EPYC).", "Together these used 78 vCPU-minutes."]}}